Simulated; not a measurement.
{"formula": "Lu2Ti4O11", "space_group": "C2/c", "property": "point defect", "of": {"defect": "Cr on Ti's site", "site": ["Ti", "8f", 0.1118, 0.0161, 0.8236]}, "method": {"name": "r²SCAN supercell at one k-point, searched from several starting structures in PBEsol, corrected for its size, and set against HSE06's band edges", "program": "VASP 6.6.1, with our DFT code for the band edges and the permittivity, and pydefect 0.10.1 for the correction", "known_error": "Twenty-nine levels of Ti to Cu, nearly all in tetrahedral semiconductors, were 0.2 eV from measured ones on average, but both in gaps of over 3.5 eV were 0.8 too high; formation energies were 0.5 eV off for Schottky and Frenkel pairs, nearly all in halides, and a like calculation of neutral oxygen vacancies was 0.8 eV off."}, "notes": ["Only the nearest neighbours are listed, so longer bonds may be left out. In such a compound of Ti, HSE06's gap may be too wide as well as too narrow, and the levels' depths err with it. The edges' error also passes into the formation energies of charged states, and of those with a shallow or localised carrier.", "The remaining notes are on the crystal's structure and ground state.", "In a wide-gap oxide of Ti, V, Nb, Ta, Mo or W, the gap in r²SCAN is typically 0 to 15% below the measured edge of absorption, by our tests."], "caution": "Some of these results are doubtful; see the notes after them.", "structure": {"cell": {"a": 13.235, "b": 4.991, "c": 12.79, "beta": 111.08}, "sites": [["Lu", "8f", 0.1883, -0.0021, 0.1156], ["Ti", "8f", 0.0319, 0.4815, 0.4031], ["Ti", "8f", 0.1118, 0.0161, 0.8236], ["O", "4e", 0, 0.6819, 0.25], ["O", "8f", 0.0427, 0.1607, 0.1681], ["O", "8f", 0.0763, 0.3504, 0.5551], ["O", "8f", 0.1275, 0.2024, 0.9545], ["O", "8f", 0.1641, 0.3103, 0.39], ["O", "8f", 0.2202, 0.1539, 0.7885]], "relaxed_in": "r²SCAN", "starting_structure": "a guess, made by putting other elements into another crystal's structure, and relaxing or resizing it with learned potentials"}, "values": {"host_band_gap_eV": 4.81, "stable_charges": [2, 1, 0, -1], "further_charges_may_be_stable": true, "transition_levels": [{"charges": "+2/+1", "above_valence_band_eV": 1.55, "below_conduction_band_eV": 3.26}, {"charges": "+1/0", "above_valence_band_eV": 2.17, "below_conduction_band_eV": 2.64}, {"charges": "0/-1", "above_valence_band_eV": 2.82, "below_conduction_band_eV": 1.99}], "formation_energy_with_fermi_level_at_valence_band_top_eV": {"+2": -3.44, "+1": -1.88, "0": 0.28, "-1": 3.1, "-4": 17.94}, "formation_energy_with_fermi_level_in_mid_gap_eV": 0.28, "growth_for_these_energies": {"favours_the_defect": "most", "chemical_potentials_from_elements_at_0_K_eV": {"Cr": -4.44, "Ti": -7.78}, "in_equilibrium_with": ["O₂ gas at 1000 K and 1 bar", "solid TiO₂ from the Materials Project", "solid Cr₂O₃ from the Materials Project"]}, "unpaired_electrons": {"+2": 0, "+1": 1, "0": 2, "-1": 3}, "capture_of_a_carrier": {"charge_before": 1, "captures": "electron", "zero_phonon_line_eV": 2.64, "relaxation_energy_eV": 0.98, "mean_phonon_energy_meV": 79, "huang_rhys_factor": 12.4, "classical_barrier_to_nonradiative_capture_eV": 0.7, "emission_peak_if_radiative_eV": 1.66, "emission_width_at_300_K_eV": 0.69}}, "ground_state": {"method": "r²SCAN", "program": "our DFT code", "energy_above_hull_meV_per_atom": 5, "magnetic_order": "none"}, "notes_on_the_results": {"notes": ["Charges from +2 to −4 were calculated, in a supercell of 102 atoms whose images lie 10.0 Å apart. There, at one mean-value k-point, away from Γ, VASP relaxed 40 defect structures with PBEsol, and then, with r²SCAN, the best at each charge that the defect held. A relaxation stops, often at its first step in the second functional, once it is predicted to gain under 4 meV more in the first or 8 meV in the second, and that gain is counted. One that runs out of steps may have up to 50 meV left. The size correction (after Kumagai and Oba) uses a static permittivity of 18 to 47 by axis. Of two sites it is on the one that is lowest at a charge of +2, by 0.48 eV in PBEsol. Its other charges were started only there, and on another site its levels may differ.", "Aligned by the mean electrostatic potential, HSE06's valence-band top lies 0.70 eV below r²SCAN's, and its conduction-band bottom 0.59 eV above r²SCAN's, whose gap is 3.51 eV with the supercell's settings. Unless it is said below, a deep level stays put while those edges move, so its depth changes by that edge's shift.", "At a charge of +2, it has 5 O at 1.65 to 2.03 Å, where Ti had 5 O at 1.79 to 2.08 Å. At a charge of +1, with one unpaired electron and 83% of the atoms' spin on one Cr, it has 5 O at 1.64 to 1.95 Å, where Ti had 5 O at 1.79 to 2.08 Å. At a charge of 0, with two unpaired electrons and 90% of the atoms' spin on one Cr, it has 5 O at 1.74 to 2.01 Å, where Ti had 5 O at 1.79 to 2.08 Å. At a charge of −1, with three unpaired electrons and 92% of the atoms' spin on one Cr, it has 6 O at 1.87 to 2.11 Å, where Ti had 6 O at 1.79 to 2.26 Å.", "These energies put the crystal 5 meV per atom above its competing phases of other formulas, which is within the functional's error, so it is taken as level with them, which narrows the chemical potentials' range or fixes them.", "At a charge of +1 the defect can capture an electron from the conduction-band bottom, which frees 2.64 eV. The atoms then move, by 2.6 amu^½ Å in mass-weighted distance, and give 0.98 eV to phonons, so the emission peaks at 1.66 eV. Of that relaxation, 0.30 eV is the correction for the cell's size, mostly for the ions' polarisation beyond it. The motion and its forces are only those within the cell. By the forces that set off that motion, the phonons' mean energy is 79 meV, and so the Huang–Rhys factor is 12. That makes the band 0.66 eV wide at half its height in the cold, and 0.69 eV at 300 K. The two states' parabolas cross 0.70 eV up, which is the classical barrier to capture without light. Any error in HSE06's gap passes into these energies. Stiff modes rule the phonons' mean energy, so the Huang–Rhys factor is a lower bound. This isn't the light of a transition within Cr's own d or f shells, which wasn't calculated. The electron is taken from its band's edge, though by this method it first traps itself in this crystal, by 0.57 eV, which would lower the zero-phonon line by as much. In our tests in GaN, this method's emission peaks were 0.15 to 0.9 eV too low.", "At a charge of 0 and −2 at least one starting structure didn't settle, or rearranged the whole cell, and is left out. Where Cr has a partly filled d or f shell, its levels are less sure, since r²SCAN misplaces such a shell. At a charge of −2 a state with four unpaired electrons lay lowest in PBEsol, but had some of its charge in a band. So the one that was kept, with no unpaired electrons, may be an excited state, and that charge more stable than it seems. At a charge of −4 a state with four unpaired electrons lay lowest in PBEsol, but had some of its charge in a band. So the one that was kept, with no unpaired electrons, may be an excited state, and that charge more stable than it seems.", "With the Fermi level at the valence-band top, the formation energy is 9.18 eV at a charge of −2. By these runs that charge is never stable, and in a larger cell the defect may not keep it.", "O₂ is taken as no richer than at 1000 K and 1 bar, and all else is at 0 K. With the Fermi level less than 1.88 eV above the valence-band top, or less than 1.71 eV below the conduction-band bottom, its energy is below zero, so it would form until it had pushed the Fermi level back."]}, "run_times": {"this_property": ["Our DFT code, r²SCAN single point (34 atoms, 30 k-points): 36 s on 4 vCPUs (Intel Xeon).", "Our DFT code, HSE06 single point with band energies (34 atoms, 25 k-points, bands at 5 k-points): 3.6 min on 16 vCPUs (AMD EPYC).", "Our DFT code, r²SCAN single point with band energies (34 atoms, 54 k-points, bands at 4 k-points): 7 s on 16 vCPUs (AMD EPYC).", "Our DFT code, r²SCAN DFPT Γ-point phonons, permittivity and Born charges with their ground state (34 atoms, 30 k-points, further k-points of its own for the field's response): 2.1 min on 16 vCPUs (AMD EPYC).", "pydefect, finite-size charge corrections, 39 runs: 2 to 4 s each on 4 vCPUs, summing to 97 s.", "Its runs, timed or not, include those on the perfect crystal, and any on an element, but not those behind its hull of competing phases."]}}